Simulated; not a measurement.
{"formula": "CsHoCdTe3", "space_group": "Cmcm", "property": "point defect", "of": {"defect": "Cd on Cs's site"}, "method": {"name": "r²SCAN+rVV10 supercell at one k-point, searched from several starting structures in PBEsol, corrected for its size, and set against HSE06's band edges", "program": "VASP 6.6.1, with our DFT code for the band edges and the permittivity, and pydefect 0.10.1 for the correction", "known_error": "This sort of defect wasn't checked systematically, but donors' levels deeper than 0.1 eV were 0.4 eV from measured ones on average, and anion vacancies' 0.6 eV, and localised holes were up to 0.8 eV too deep; formation energies were 0.5 eV off for Schottky and Frenkel pairs, nearly all in halides, and a like calculation of neutral oxygen vacancies was 0.8 eV off."}, "notes": ["Charges from +1 to −1 were calculated, in a supercell of 48 atoms whose images lie 10.7 Å apart. There, at one mean-value k-point, away from Γ, VASP relaxed twelve defect structures with PBEsol, and then, with r²SCAN+rVV10, the best at each charge that the defect held. A relaxation stops, often at its first step in the second functional, once it is predicted to gain under 4 meV more in the first or 8 meV in the second, and that gain is counted. One that runs out of steps may have up to 50 meV left. The size correction (after Kumagai and Oba) uses a static permittivity of 7.3 to 14.3 by axis.", "The remaining notes are on the crystal's structure and ground state.", "Ho is calculated as trivalent, with its 4f electrons held in the core, so their moment and levels are left out. Its PAW file is pslibrary's, regenerated with an added f projector that was set by agreement with VASP.", "The gap in r²SCAN+rVV10 is typically 20 to 30% too narrow, by our tests.", "With spin–orbit coupling a gap in r²SCAN+rVV10 is usually too narrow, so it needn't be nearer the real one than the gap without.", "The ground state's values with spin–orbit coupling are our DFT code's without it, plus the changes that VASP finds in r²SCAN, since our DFT code can't add it with our PAW files that hold 4f electrons in the core."], "caution": "Some of these results are doubtful; see the notes after them.", "structure": {"cell": {"a": 4.476, "b": 16.729, "c": 11.731}, "sites": [["Cs", "4c", 0, 0.2512, 0.25], ["Ho", "4a", 0, 0, 0], ["Cd", "4c", 0, 0.5414, 0.25], ["Te", "4c", 0, 0.936, 0.25], ["Te", "8f", 0, 0.3758, 0.5442]], "relaxed_in": "r²SCAN+rVV10", "starting_structure": "a measured one from the Crystallography Open Database"}, "values": {"host_band_gap_eV": 2.19, "stable_charges": [1, 0, -1], "transition_levels": [{"charges": "+1/0", "above_valence_band_eV": null, "below_conduction_band_eV": null}, {"charges": "0/-1", "above_valence_band_eV": 0.9, "below_conduction_band_eV": 1.29}], "formation_energy_with_fermi_level_at_valence_band_top_eV": {"+1": 0.76, "0": 1.46, "-1": 2.35}, "formation_energy_with_fermi_level_in_mid_gap_eV": 1.26, "growth_for_these_energies": {"favours_the_defect": "most", "chemical_potentials_from_elements_at_0_K_eV": {"Cd": 0.0, "Cs": -2.05}, "in_equilibrium_with": ["elemental Cd", "solid CdTe from the Materials Project", "solid CsHo₃Te₅ from the Materials Project"]}, "opposite_growth": {"chemical_potentials_from_elements_at_0_K_eV": {"Cd": -1.03, "Cs": -2.13}, "in_equilibrium_with": ["solid CsHoTe₂ (structure by analogy)", "solid Cs₂Te₃ from the Materials Project", "solid Cs₂Cd₃Te₄ from the Materials Project"], "adds_to_formation_energy_eV": 0.96}, "unpaired_electrons": {"+1": 0, "0": 1, "-1": 0}}, "ground_state": {"method": "r²SCAN+rVV10", "program": "our DFT code", "energy_above_hull_meV_per_atom": 0, "magnetic_order_without_4f_moments": "none"}, "notes_on_the_results": {"notes": ["Aligned by the mean electrostatic potential, HSE06's valence-band top lies 0.21 eV below r²SCAN+rVV10's, and its conduction-band bottom 0.15 eV above r²SCAN+rVV10's, whose gap is 1.83 eV with the supercell's settings. These values leave out spin–orbit coupling, which narrows the ground state's gap by 0.25 eV. The 4f electrons of Ho are held in the core, so any band edge, level or trapping that they would bring is left out. Unless it is said below, a deep level stays put while those edges move, so its depth changes by that edge's shift.", "The level (+1/0) isn't settled, since if the localised hole comes out too deep, it comes out too near the valence band. The crossing (+1/−1) doesn't depend on that, and lies 0.80 eV above the valence-band top. At the level (0/−1) the hole is localised on a single Cd (one with 4 Te neighbours), though it is at the point of spreading. Its energy is taken from the orbital that it empties, in the distorted cell with that orbital filled, since r²SCAN would spread it out, and moves with the valence-band top from r²SCAN to HSE06. In our tests holes that spread this far over their neighbours came out 0.2 to 0.3 eV too deep in a cell of the usual size.", "At a charge of +1, it has 4 Te at 2.87 to 3.70 Å, 2 Cd at 3.10 to 3.22 Å and 1 Cs at 4.48 Å, where Cs had 8 Te at 3.82 to 4.03 Å, 2 Cd at 4.16 Å and 2 Cs at 4.48 Å (of which 1 Cs is now 4.90 Å away and 4 Te are now 4.97 to 5.33 Å away), and lies 1.8 Å off the site. At a charge of −1, it has 8 Te at 3.59 to 4.10 Å, 2 Cs at 4.32 Å and 2 Cd at 4.33 Å, where Cs had 8 Te at 3.82 to 4.03 Å, 2 Cd at 4.16 Å and 2 Cs at 4.48 Å, and lies 0.3 Å off the site. At a charge of 0 the defect has the localised hole. 37% of its orbital is on one Cd, with 16% in all on two Ho and 19% in all on three Te, up to 6.1 Å away. The Cd's 4 bonds to Te, of 3.59 to 3.86 Å, change by between −0.90 and +1.91 Å. The Cd moves 1.85 Å relative to those neighbours.", "The following capture's numbers are only for information, and aren't settled, since the carrier is loosely trapped, and in GaN such a one's emission came out 0.8 eV too low. At a charge of 0 the defect can capture an electron from the conduction-band bottom, which frees 1.29 eV. The atoms then rearrange, by 20.6 amu^½ Å in mass-weighted distance, and give 1.10 eV to phonons, so the emission peaks at 0.20 eV. Of that relaxation, 0.10 eV is the correction for the cell's size, mostly for the ions' polarisation beyond it. The motion and its forces are only those within the cell. An atom moves by 1.5 Å or more, so that distance is too long if a like site lies nearer. By the forces that set off that motion, the phonons' mean energy is 8 meV, and so the Huang–Rhys factor is 134. That makes the band 0.22 eV wide at half its height in the cold, and 0.56 eV at 300 K. The two states' parabolas cross 0.01 eV up, which is the classical barrier to capture without light. Any error in HSE06's gap passes into these energies.", "These numbers aren't settled, and are only for information. Counted from the valence-band top, the runs put the level (+1/0) at 0.70 eV.", "The charge 0 is stable by only 0.10 eV, which is within this method's error, so it may not be stable at all. Only the nearest neighbours are listed, so longer bonds may be left out.", "The remaining notes are on the crystal's structure and ground state.", "The ground state's band edges weren't searched for again with spin–orbit coupling, so its gap with that may be too wide."]}, "run_times": {"this_property": ["Our DFT code, r²SCAN single point, 2 runs (12 atoms): 14 s (24 k-points) and 29 s (120 k-points) on 4 vCPUs (Intel Xeon).", "Our DFT code, r²SCAN single point with band energies (12 atoms, 24 k-points, bands at 48 k-points): 6 s on 16 vCPUs (AMD EPYC).", "Our DFT code, r²SCAN single point with band energies, 2 runs (12 atoms): 20 s (24 k-points, bands at 8 k-points) and 31 s (81 k-points, bands at 4 k-points) on 4 vCPUs (Intel Xeon).", "Our DFT code, HSE06 single point with band energies (12 atoms, 24 k-points, bands at 1 k-point): 2.5 min on 16 vCPUs (AMD EPYC).", "Our DFT code, r²SCAN DFPT Γ-point phonons, permittivity and Born charges with their ground state (12 atoms, 48 k-points, 256-point k-mesh for the field's response in a reduced basis): 9.7 min on 16 vCPUs (AMD EPYC).", "pydefect, finite-size charge corrections, 20 runs: 2 to 3 s each on 4 vCPUs, summing to 44 s.", "Its runs, timed or not, include those on the perfect crystal, and any on an element, but not those behind its hull of competing phases."]}}